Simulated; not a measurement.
{"formula": "Ba2HfZrS6", "space_group": "Fm-3m", "property": "effective masses", "method": {"name": "r²SCAN+rVV10 without spin–orbit coupling or phonons, as the bare bands' conductivity masses, averaged over each edge's carriers at 300 K", "program": "The DFT code and BoltzTraP2 26.3.1", "known_error": "In our tests against HSE06 with spin–orbit coupling, r²SCAN's mean masses were 8% off for the electrons of 12 semiconductors and 13% off for the holes of nine, which were mostly too light."}, "notes": ["The distance to the next band is the least at one k-point, among the states within 0.1 eV of the edge."], "caution": "The crystal's structure or ground state is in some doubt; see the notes after the results.", "values": {"electron_mass_mₑ": 0.29, "electron_density_of_states_mass_mₑ": 1.0, "effective_density_of_conduction_states_at_300_K_per_cm3": 2.6e+19, "conduction_bottom_at": "Γ", "distance_to_the_next_conduction_band_eV": 0.0, "hole_mass_mₑ": 0.92, "hole_density_of_states_mass_mₑ": 2.7, "effective_density_of_valence_states_at_300_K_per_cm3": 1.1e+20, "valence_top_at": "Γ", "distance_to_the_next_valence_band_eV": 0.0}, "structure": {"cell": {"a": 9.99}, "sites": [["Ba", "8c", 0.25, 0.25, 0.25], ["Hf", "4a", 0, 0, 0], ["Zr", "4b", 0.5, 0.5, 0.5], ["S", "24e", 0.249, 0, 0]], "relaxed_in": "r²SCAN+rVV10", "starting_structure": "a calculated one from the Alexandria database"}, "ground_state": {"method": "r²SCAN+rVV10", "program": "dft", "energy_above_hull_meV_per_atom": 32, "magnetic_order": "none"}, "notes_on_the_results": {"notes": ["Three bands meet at the conduction bottom.", "Three bands meet at the valence top.", "The remaining notes are on the crystal's structure and ground state.", "At its size, the gap in r²SCAN+rVV10 is typically 20 to 40% too narrow, by our tests, and can be under half the real one."]}, "run_times": {"this_property": ["r²SCAN+rVV10 single point with band energies, 2 runs (10 atoms, 5×5×5 k-mesh): 11 s (bands at 1 k-point) and 12 s (bands at 16 k-points) on 4 vCPUs (AMD EPYC).", "r²SCAN+rVV10 single point with band energies, 5 runs (10 atoms, 5×5×5 k-mesh): from 8 s (bands at 165 k-points) to 17 s (bands at 148 k-points) on 16 vCPUs (AMD EPYC), summing to 64 s.", "BoltzTraP2, band interpolation and Boltzmann transport (10 atoms, 9 bands, 385 irreducible k-points): 11 s on 4 vCPUs (AMD EPYC).", "Together these used 19 vCPU-minutes."]}}